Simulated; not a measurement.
{"formula": "Sc6Ag5Zn", "space_group": "Cmmm", "property": "relaxed structure and formation energy", "method": {"name": "r²SCAN", "program": "dft", "known_error": "On alloys and other crystals with few anions or none in our tests, it missed measured formation enthalpies by 0.05 eV per atom and volumes by 1.5% on average. Its competing phases and elements may have used any of our builds. Put on one zero, their energies agreed within 0.13 meV per atom in nine of ten, but about one magnetic run in fifty ended in another state."}, "notes": ["A learned potential took the relaxation's first steps, and DFT finished it. No distortion of lower symmetry was looked for, except any that an order of spins or orbitals brings, so the crystal may be unstable against one.", "The hull is built from a list of measured and predicted phases of these elements, in the same method. Most of those were relaxed by a learned potential and then loosely by DFT, which in a few left the potential's cell as it was.", "In our tests the cohesive energies of 22 transition metals missed by 0.4 eV per atom on average, and a compound carries its elements' errors in proportion.", "The states at the Fermi level are averaged over about 0.1 eV.", "A label such as Sc1 counts that element's sites, in the structure's order.", "The formation energy is relative to hcp Sc (ferromagnetic in r²SCAN, unlike the real metal; the moments lower that metal by about 40 meV per Sc atom), fcc Ag and hcp Zn.", "Our list of phases has no other structure of this formula, so none was compared."], "values": {"formation_energy_eV_per_atom": -0.288, "energy_above_hull_meV_per_atom": 2, "cohesive_energy_eV_per_atom": 3.62, "band_gap_eV": 0.0, "states_at_fermi_level_per_eV_per_atom": 0.67, "unenhanced_sommerfeld_coefficient_mJ_per_K2_per_mol_of_atoms": 1.58, "density_g_per_cm3": 6.14, "volume_Å3_per_atom": 19.7, "magnetic_order": "none", "dimensions_of_bonding": 3, "is_polar": false, "nearest_neighbours_Å": {"Sc–Ag": 2.91, "Sc–Zn": 2.92}, "neighbours": {"Sc1": "6 Ag (2 at 2.91, 2 at 2.96 and 2 at 2.98 Å), 2 Zn at 2.94 Å and 6 Sc (1 at 3.37, 4 at 3.39 and 1 at 3.45 Å)", "Sc2": "1 Zn at 2.92 Å, 7 Ag (3 at 2.94, 3 at 2.95 and 1 at 2.98 Å) and 6 Sc at 3.38 to 3.44 Å", "Ag1": "8 Sc (4 at 2.94 and 4 at 2.96 Å), 2 Zn at 3.41 Å and 4 Ag at 3.41 Å", "Ag2": "8 Sc (6 at 2.95 and 2 at 2.98 Å) and 6 Ag (2 at 3.37 and 4 at 3.41 Å)", "Ag3": "8 Sc (2 at 2.91, 4 at 2.94 and 2 at 2.98 Å), 2 Zn at 3.38 Å and 4 Ag (2 at 3.41 and 2 at 3.44 Å)", "Zn": "8 Sc (4 at 2.92 and 4 at 2.94 Å) and 6 Ag (4 at 3.38 and 2 at 3.41 Å)"}, "lowest_mixture_of_other_formulas": [{"formula": "Sc4Ag3Zn", "space_group": "P4/mmm", "share_of_atoms": 0.667, "formation_energy_eV_per_atom": -0.303, "structure_is_from": "Alexandria"}, {"formula": "ScAg", "space_group": "Pm-3m", "share_of_atoms": 0.333, "formation_energy_eV_per_atom": -0.266, "structure_is_from": "the Materials Project"}], "energy_above_that_mixture_meV_per_atom": 2}, "structure": {"cell": {"a": 4.807, "b": 14.421, "c": 6.82}, "sites": [["Sc", "4k", 0, 0, 0.253], ["Sc", "8n", 0, 0.3346, 0.2519], ["Ag", "2b", 0.5, 0, 0], ["Ag", "4i", 0, 0.1681, 0], ["Ag", "4j", 0, 0.1648, 0.5], ["Zn", "2c", 0.5, 0, 0.5]], "relaxed_in": "r²SCAN", "before_relaxation": {"source": "a guess, made by putting other elements into another crystal's structure, and relaxing or resizing it with learned potentials", "space_group": "Cmmm", "cell": {"a": 4.834, "b": 14.49, "c": 6.8}, "sites": [["Sc", "4k", 0, 0, 0.2507], ["Sc", "8n", 0, 0.334, 0.2524], ["Ag", "2b", 0.5, 0, 0], ["Ag", "4i", 0, 0.1685, 0], ["Ag", "4j", 0, 0.164, 0.5], ["Zn", "2c", 0.5, 0, 0.5]]}}, "notes_on_the_results": {"notes": ["The relaxed crystal is itself among the listed phases, one built by analogy with a form of Sc₆Cu₅Zn.", "No lower state came from starting with parallel or opposed spins."]}, "run_times": {"relaxation_and_ground_state": ["The learned potential PET-MAD, first guess at the structure, which DFT may not use (12 atoms): 10 s on 4 vCPUs (AMD EPYC).", "r²SCAN single point, 9 runs (12 atoms): from 11 s (144 k-points, light settings) to 27 s (144 k-points, spin-polarised, light settings) on 4 vCPUs (AMD EPYC), summing to 2.9 min.", "r²SCAN single point, 3 runs: from 10 s (12 atoms, 420 k-points) to 19 s (24 atoms, 80 k-points, spin-polarised, light settings) on 16 vCPUs (AMD EPYC), summing to 47 s.", "r²SCAN relaxation, 2 runs (12 atoms, 4 steps): 11 s (160 k-points) and 18 s (420 k-points) on 16 vCPUs (AMD EPYC).", "r²SCAN single point with band energies (12 atoms, 192 k-points, bands at 190 k-points): 16 s on 16 vCPUs (AMD EPYC).", "Together these used 37 vCPU-minutes."]}}